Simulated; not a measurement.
{"fragment": "Mo(N(CH3)2)4", "formula": "MoC8H24N4", "covered_by": "CO*, 11 in the cell, or 6.6 a nm²", "face": "Mo(321)", "about": "Part of a network of reactions for the thermal atomic layer deposition of Mo on itself. The slab was cut from the crystal at rev-vdW-DF2's lattice (a = 3.149 Å), and is 8.2 Å thick, with its lowest 45% of atoms held. It has narrow (110) terraces, between close-packed steps. In rev-vdW-DF2's tests of this slab with Cl, CO and an adatom, a finer k-mesh than the energies' moved an energy of adsorption by up to 0.02 eV (0.9%), a wider cell (where the site was the same) by 0.010 eV (0.5%), and more held layers by 0.007 eV (0.4%), where the percentages are of those energies' mean size.", "method": "Plane-wave PAW DFT in our DFT code. rev-vdW-DF2 made the structures and vibrations, from starts that learned potentials proposed, and r²SCAN+rVV10, optB88-vdW and RPBE are single points on those structures. optB88-vdW is close kin to rev-vdW-DF2, so their agreement shows little. RPBE has no dispersion, so it binds large fragments too weakly, to the slab and to each other. A star marks what is adsorbed. Energies are electronic, with no zero-point energy unless they say so. PET-MAD ran with D3 dispersion. The slab is Mo99, with its lowest 45 atoms held, in a cell of 1.67 nm² by 30 Å, with a dipole correction. Its k-mesh is 2×2 shifted for structures and 2×2 shifted for energies, which are extrapolated from a Gaussian smearing of 0.2 eV. Each energy had a search for lower electronic states. rev-vdW-DF2's also tested for a magnet, and the other methods have spin only where it found one. In a bond or a structure the slab's atoms are marked (s) and the layer's (l), and z is from the slab's highest atom under the layer alone. Atoms count as bonded within 1.22 times the sum of their covalent radii plus 0.1 Å, and hollows of different stacking aren't told apart. Wavenumbers are with the slab held still, so by the reduced mass the stretch of a bond to one of its atoms is too low, by up to about half where that atom is much the lighter. The layer is held still too, so the stretch of a heavy atom's bond to one of its light atoms can be several times too low. The layer's copies are spectators, and whatever the equation names is added to them. Every structure has that same count, which stay whole on the slab but are arranged anew, and its energy is taken against the layer alone, as its own search arranged it, which needn't be the lowest way. What is added can squeeze the spectators into the rest of a small cell, which can cost more than on a wide face at this coverage. Only a metal atom that is added, bare or in a complex, may bond to spectators, and not if one of its ligands is their like. Any other bond to one counts as another species, and so as another step. Whether such a layer would form, or last at a process's temperature, isn't tested here.", "the_layer_alone_in_rev-vdW-DF2": {"copies_by_their_bonds": {"C to 4 Mo; O to 1 Mo": 5, "C to 3 Mo; O to 2 Mo": 4, "C to 2 Mo; O to 1 Mo": 1, "C to 3 Mo; O to 1 Mo": 1}}, "known_errors": ["Against 9 binding energies of H, O and small molecules on Ru, Rh and Ir, derived from measurements, the mean absolute error was 0.33 eV (29% of the mean size) in rev-vdW-DF2, 0.49 (43%) in r²SCAN+rVV10, 0.33 (29%) in optB88-vdW and 0.29 (25%) in RPBE. In rev-vdW-DF2, all of them were too strong. RPBE's error is mostly that of NH₃ and two alkanes, which it binds too weakly or not at all. In rev-vdW-DF2, 7 differences between them of over 0.2 eV (0.61 on average) were 25% off, and 100% had the right sign. So rev-vdW-DF2 missed our pass mark (0.2 eV and 25%, with differences under 50% off and 85% right in sign). Trends between faces are barely tested. No measured case had a halogen, a precursor or a large ligand, or was on Mo or a compound.", "In all 26 whole reactions that were checked against tabulated enthalpies (of metal halides, carbonyls and RuO₄), all four methods put the way from the gaseous precursor to the film too far uphill, by a mean 1.6 to 1.9 eV a molecule (47% to 57% of the mean size). Their spread doesn't show this error, and how it's shared among the steps is unknown.", "That check is of clean faces. Among spectators only two values were checked, water's binding among O on Ru and CO's barrier to burning among O on Rh (with 0.44 of a layer, against the measured 0.5), and the mean absolute error was 0.18 eV (20% of the mean size) in rev-vdW-DF2, 0.33 (37%) in r²SCAN+rVV10, 0.18 (21%) in optB88-vdW and 0.27 (30%) in RPBE. These are too few for a pass.", "A lower arrangement may exist. A fragment that is no step's reactant has seldom had such a start.", "Of 161 random states and tops on covered faces, a search twice as long from another seed found one lower by over 0.1 eV for 29 (18%), by 1.12 eV at most, and only a higher one for 25. It found one for 1 of the 2 that had none.", "In 14 random cases with no spin in the narrower cells, VASP's r²SCAN+rVV10 gave the saddles' heights over their two ends within 0.008 eV of this program's on average (1.0% of their mean size), and 0.04 eV at worst."], "search": "The learned potential PET-MAD relaxed 56 starts, and then 32 changes to the lowest. The starts brought the free molecule down onto the layer or into a hole in it, or took its poses from the clean face, so a lower form may lie behind a barrier. One more had DFT's state on the clean face, held while the spectators settled. Some were set aside, as it broke up (3 starts). Another learned potential relaxed the lowest again. DFT relaxed 7 of the proposed structures. The given state is from one that was taken from the path of a step.", "reaction": "Mo(N(CH3)2)4(g) → Mo(N(CH3)2)4*", "its_energy_eV": {"covered": {"rev-vdW-DF2": -3.05, "r²SCAN+rVV10": -3.29, "optB88-vdW": -3.2, "RPBE": 0.7, "range": "3.99 eV, 156% of their mean size (0.24 eV without RPBE)", "signs": "differ, but only by RPBE's"}, "clean": {"rev-vdW-DF2": -4.31, "r²SCAN+rVV10": -4.8, "optB88-vdW": -4.26, "RPBE": -0.95}}, "entrance": "PET-MAD pressed the molecule through the layer onto the slab and lifted it off in several ways, and DFT relaxed only the highest point of the lowest one or two, with the height of its centre held and springs that keep its bonds from stretching far, which can raise it. A point whose layer then moved by over 0.8 Å is passed over, so the easiest way in may be lower. It lay 3.6 Å from the slab, and at -0.98 eV against the free molecule in rev-vdW-DF2. So no clear barrier over the gas was seen, but the potential may hide one further in.", "in_rev-vdW-DF2": {"bonded": "Mo to 3 Mo; N to 1 Mo (×3)", "bonded_on_the_clean_face": "Mo to 4 Mo; N to 1 Mo (×3); C to 1 Mo (×2)", "bonds_to_the_slab_Å": {"Mo1–Mo(s)": [2.73, 2.75, 3.08], "N6–Mo(s)": [2.17], "N15–Mo(s)": [2.29], "N24–Mo(s)": [2.19]}, "own_bonds_Å": {"Mo1–N6": 2.1, "C2–N6": 1.48, "N6–C7": 1.49, "Mo1–N15": 2.08, "C11–N15": 1.47, "N15–C16": 1.47, "Mo1–N24": 2.1, "C20–N24": 1.47, "N24–C25": 1.48, "Mo1–N33": 2.05, "C29–N33": 1.46, "N33–C34": 1.46}, "bader_charge_e": -0.09, "bader_charges_e": {"Mo1": 1.41, "C2": 0.28, "N6": -1.08, "C7": 0.27, "C11": 0.28, "N15": -1.1, "C16": 0.28, "C20": 0.27, "N24": -1.07, "C25": 0.28, "C29": 0.34, "N33": -1.04, "C34": 0.31}, "work_function_eV": {"the_layer_alone": 5.54, "with_it": 4.23}, "wavenumbers_cm-1": "63 76 80 100 111 121 135 145 165 166 181 184 199 211 220 238 240 246 249 254 264 273 287 299 303 324 328 337 339 348 363 410 461 474 486 516 522 531 535 869 880 886 908 982 984 987 1020 1028 1041 1043 1050 1074 1083 1090 1094 1095 1101 1111 1111 1157 1178 1183 1208 1326 1345 1359 1364 1374 1381 1382 1388 1395 1400 1409 1415 1416 1422 1428 1433 1440 1443 1446 1454 1458 1459 1461 1468 2735 2779 2799 2849 2860 2867 2894 2903 2913 2924 2934 2943 2945 2976 2979 2999 3008 3044 3044 3046 3062 3072 3088 3110", "to_the_nearest_spectators_Å": ["H9–O(l) 2.18", "H26–O(l) 2.19", "H18–O(l) 2.23"]}, "doubts": ["Some of these results are doubtful; see the notes after them."], "notes_on_the_results": {"doubts": ["In rev-vdW-DF2 1 of 4 starts of Mo(N(CH3)2)4* on the clean face didn't stay as they were. The lowest of those became Mo(N(CH3)2)2* + 2 N(CH3)2*, 1.67 eV below the given state, which may be short-lived."]}, "run_times": ["a search for a fragment's layers with the learned potential PET-MAD (161 atoms): 7,889 s on 16 vCPUs (Intel Xeon).", "anneals by molecular dynamics, and relaxations with a learned potential, and not DFT (121 atoms): 131 s on one shared H100.", "relaxations with a learned potential, and not DFT, 2 runs (121 to 158 atoms): 2 to 3 s each on one shared H100.", "rev-vdW-DF2 relaxation of a slab in our DFT code, 11 runs (121 to 158 atoms): 196 to 3,302 s each on 16 vCPUs (AMD EPYC, Intel Xeon).", "rev-vdW-DF2 single point on a slab in our DFT code, with a search for lower electronic states, 7 runs (121 to 158 atoms): 64 to 1,880 s each on 16 vCPUs (AMD EPYC, Intel Xeon).", "a search for a fragment's poses with the learned potential PET-MAD (136 atoms): 3,778 s on 16 vCPUs (Intel Xeon).", "a search for a fragment's poses among spectators with the learned potential PET-MAD (158 atoms): 3,449 s on 16 vCPUs (Intel Xeon).", "a search for spectators' places around a held fragment with the learned potential PET-MAD (158 atoms): 256 s on 16 vCPUs (AMD EPYC).", "r²SCAN+rVV10 single point on a slab in our DFT code, with a search for lower electronic states, 3 runs (121 to 158 atoms): 413 to 479 s each on 16 vCPUs (AMD EPYC).", "optB88-vdW single point on a slab in our DFT code, with a search for lower electronic states, 4 runs (121 to 158 atoms): 93 to 3,078 s each on 16 vCPUs (AMD EPYC, Intel Xeon).", "RPBE single point on a slab in our DFT code, with a search for lower electronic states, 4 runs (121 to 158 atoms): 68 to 875 s each on 16 vCPUs (AMD EPYC).", "rev-vdW-DF2 force constants of an adsorbate by finite differences in our DFT code, 7 runs (158 atoms): 1,382 to 2,314 s each on 16 vCPUs (AMD EPYC, Intel Xeon).", "rev-vdW-DF2 relaxation with a molecule's height held in our DFT code, with the learned potential PET-MAD choosing the steps, 2 runs (158 atoms): 1,220 to 1,734 s each on 16 vCPUs (AMD EPYC).", "a single point in our DFT code, with no result as it passed its time limit: 10,804 s on 16 vCPUs (Intel Xeon).", "a single point in our DFT code, with no result as it passed its time limit: 10,804 s on 32 vCPUs (Intel Xeon)."]}